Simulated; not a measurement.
{"formula": "LiCu2Ge", "space_group": "Fm-3m", "property": "orbital make-up of the electronic states", "method": {"name": "r²SCAN, with Löwdin's projections of the states", "program": "our DFT code", "known_error": "In our tests on 61 crystals, our DFT code and VASP agreed within 0.05 eV on a centre and 1 point on a share nine times in ten, but another choice of orbitals often changes a share by 10 to 60% of itself, and typically moves a centre by 0.1 eV, or by 0.3 for an early metal's d and 0.7 for a metal's p."}, "notes": ["Our DFT code projects the states on free atoms' orbitals, made orthogonal by Löwdin's method, and our own script averages over energy, so counts and shares are approximate.", "A shell's centre is the mean energy of the middle 80% of its filled states, over all its element's atoms, and its marks are the means around their 10% and 90% points. Its count includes its share of the bonds, so a formally empty shell has one too.", "Energies are from the Fermi level, and states are counted down to −12 eV, or −17 for Ge 4s and Ge 4p. A shell may have gaps between its marks, so its centre is a mean and needn't be a level. Weight in a distant band can pull a mark far out, and the centre too.", "Densities of states are of both spins, and are converged to about 5%, except beside narrow peaks and in dips. Those at the Fermi level are averaged over about 0.1 eV, so beside a steep edge they take in its tail.", "The rest of the states lies in shells that aren't named, such as most elements' outer s, or in no orbital, as between the atoms. Most metals' empty p shells aren't projected on, so their neighbours' counts and shares take in part of that weight."], "caution": "The crystal's structure or ground state is in some doubt; see the notes after the results.", "values": {"filled_shells": {"Cu 3d": {"electrons_per_atom": 9.8, "centre_eV": -3.4, "lower_mark_eV": -4.5, "upper_mark_eV": -2.4}, "Ge 4s": {"electrons_per_atom": 1.5, "centre_eV": -9.31, "lower_mark_eV": -10.9, "upper_mark_eV": -2.9}, "Ge 4p": {"electrons_per_atom": 3.7, "centre_eV": -3.72, "lower_mark_eV": -6.2, "upper_mark_eV": -0.7}}, "states_at_the_fermi_level_per_eV_per_atom": 0.23, "mean_states_per_eV_per_atom_in_ranges_from_the_fermi_level": {"−1.5 to 0 eV": 0.31, "−0.3 to 0 eV": 0.24, "0 to 0.3 eV": 0.21, "0 to 1.5 eV": 0.15}, "shares_at_the_fermi_level_percent": {"Ge 4p": 53, "Cu 3d": 24, "Ge 4s": 5, "the rest": 19}, "states_at_the_fermi_level_per_eV_per_atom_of_its_element": {"Cu 3d": 0.11, "Ge 4s": 0.043, "Ge 4p": 0.47}}, "structure": {"cell": {"a": 5.834}, "sites": [["Li", "4a", 0, 0, 0], ["Cu", "8c", 0.25, 0.25, 0.25], ["Ge", "4b", 0.5, 0.5, 0.5]], "relaxed_in": "r²SCAN", "starting_structure": "a measured one from the Crystallography Open Database"}, "ground_state": {"method": "r²SCAN", "program": "our DFT code", "energy_above_hull_meV_per_atom": 16, "magnetic_order": "none"}, "notes_on_the_results": {"notes": ["Within 1.5 eV of the Fermi level the density of states, per eV and atom and averaged over about 0.1 eV, is highest (0.43) at the lower end of that range. Within 1.5 eV of the Fermi level it is lowest (0.080) at +1.30 eV.", "The remaining notes are on the crystal's structure and ground state.", "Learned potentials relaxed some other structures of this formula and put them higher, and DFT didn't calculate them, so one may still be lower."]}, "run_times": {"this_property": ["Our DFT code, r²SCAN single point with density of states (4 atoms, 11×11×11 k-mesh, 20×20×20 k-mesh for the density of states): 10 s on 4 vCPUs (AMD EPYC)."]}}